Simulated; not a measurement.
{"formula": "Zn3WN4", "space_group": "Pmn2_1", "property": "self-trapping of a carrier as a small polaron", "of": {"carrier": "hole"}, "method": {"name": "r²SCAN supercell at one k-point, searched from several distortions in PBEsol, with the carrier's self-interaction avoided by taking its energy from an orbital of the distorted, neutral cell and its forces from a run with a twentieth of it", "program": "VASP 6.6.1, with our DFT code for the permittivities", "known_error": "In 34 cases in oxides and halides, of which only three were free holes, it agreed with measurement on whether a carrier traps itself."}, "notes": ["Only a few of the crystal's bonds and sites were distorted, so a trap elsewhere isn't ruled out.", "The values leave out spin–orbit coupling.", "The remaining notes are on the crystal's structure and ground state.", "The gap in r²SCAN is typically 20 to 30% too narrow, by our tests."], "structure": {"cell": {"a": 6.514, "b": 5.634, "c": 5.309}, "sites": [["Zn", "2a", 0, 0.1676, 0], ["Zn", "4b", 0.2487, 0.3324, 0.4993], ["W", "2a", 0, 0.83, 0.5], ["N", "2a", 0, 0.1433, 0.6163], ["N", "2a", 0, 0.8292, 0.1498], ["N", "4b", 0.2366, 0.6735, 0.6159]], "relaxed_in": "r²SCAN", "starting_structure": "a calculated one from the Materials Project"}, "values": {"trapping_energy_eV": 0.0}, "ground_state": {"method": "r²SCAN", "program": "our DFT code", "energy_above_hull_meV_per_atom": 0, "magnetic_order": "none"}, "notes_on_the_results": {"notes": ["The supercell has 64 atoms, and its images lie 10.1 Å apart. In that cell, at one mean-value k-point, away from Γ, VASP relaxed four starting distortions with PBEsol, in which none bound the hole, and then the likeliest of them with r²SCAN. In r²SCAN, at that k-point, the undistorted cell's highest filled orbital is 68% on N and 30% on Zn, counting only what lies within spheres about the atoms.", "No self-trapped hole was found. From the likeliest starting structure it spread too far to count as localised in both functionals, even when the forces that it exerts on the atoms were artificially increased. So the trapping energy is given as 0. A large polaron, wider than the cell, isn't ruled out.", "A starting distortion around a single atom was calculated for N and Zn, and for no other element. A lower state may have been missed, since the starting structures covered two of the three sites of N. The valence-band top is mixed with Zn's 3d levels, which r²SCAN puts too high. That favours a free hole, so a hole that would trap itself may have been missed."]}, "run_times": {"this_property": ["Our DFT code, r²SCAN single point (16 atoms, 48 k-points): 11 s on 4 vCPUs (AMD EPYC).", "Our DFT code, r²SCAN DFPT Γ-point phonons, permittivity and Born charges with their ground state (16 atoms, 48 k-points, further k-points of its own for the field's response): 45 s on 16 vCPUs (AMD EPYC).", "pydefect, finite-size charge corrections: 2 s on 4 vCPUs (Intel Xeon)."]}}